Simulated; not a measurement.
{"formula": "BaCuCm2O5", "space_group": "P4/mbm", "property": "Bader charges", "method": {"name": "r²SCAN+U (U = 3 eV on Cu), with Bader's analysis of the density", "program": "our DFT code", "known_error": "In our tests on over 100 crystals, our DFT code's and VASP's mean charges of an element differed by 0.01 e in the median, and by about 0.3 e at most, in perchlorates, where our DFT code's match a calculation with all the electrons."}, "notes": ["Sites are numbered by element in the order of the structure's list, and are given only where an element's atoms differ by 0.05 e or more.", "A Bader charge is not an oxidation state: in a salt it's usually smaller, and in an alloy it also counts how the atoms share the space.", "Our own script averages the atoms' charges, and gives any maximum of the density on a bond between two like atoms of a non-metal or metalloid to those atoms.", "The values leave out spin–orbit coupling.", "The remaining notes are on the crystal's structure and ground state.", "Nearly all the compounds of Cm from which the hull is built are copies of like elements' compounds, so a missing competing phase is likelier than usual.", "In our tests on ten oxides and oxychlorides of divalent Cu, the gap in r²SCAN with a U missed measured ones by 0.4 eV on average, and was from 1.0 too narrow to 0.4 too wide.", "With spin–orbit coupling a gap in r²SCAN+U is usually too narrow, so it needn't be nearer the real one than the gap without.", "r²SCAN+U can choose the wrong magnetic order, or give one to a crystal that really has none."], "structure": {"cell": {"a": 6.654, "c": 5.823}, "sites": [["Ba", "2a", 0, 0, 0], ["Cu", "2d", 0, 0.5, 0], ["Cm", "4h", 0.1732, 0.6732, 0.5], ["O", "2b", 0, 0, 0.5], ["O", "8k", 0.3592, 0.8592, 0.2428]], "relaxed_in": "r²SCAN+U (U = 3 eV on Cu)", "starting_structure": "a guess, made by putting other elements into another crystal's structure, with its cell estimated from like compounds, by learned potentials and a fit to DFT's volumes"}, "values": {"mean_charges_e": {"Ba": 1.54, "Cu": 1.01, "Cm": 2.05, "O": -1.33}, "charges_of_unlike_sites_e": {"O1": -1.38, "O2": -1.32}, "mean_basin_volumes_Å3": {"Ba": 22.6, "Cu": 11.4, "Cm": 16.0, "O": 12.6}}, "ground_state": {"method": "r²SCAN+U", "program": "our DFT code", "energy_above_hull_meV_per_atom": 0, "magnetic_order": "antiferromagnetic"}, "run_times": {"this_property": ["Our DFT code, r²SCAN+U single point with Bader charges (18 atoms, 144 k-points, spin-polarised): 69 s on 16 vCPUs (Intel Xeon)."]}}